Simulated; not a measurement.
{"formula": "GaTe", "space_group": "R-3m", "property": "spin–orbit splittings at the band edges", "method": {"name": "r²SCAN with spin–orbit coupling", "program": "dft", "known_error": "In our tests on 11 semiconductors with no atom heavier than tellurium, r²SCAN's split-off energies were typically 5% under the measured ones (in Carrier and Wei, arXiv:cond-mat/0403409), while its gaps are usually too narrow, and its spin splittings have had only one test against measurement (Sakano et al., arXiv:1205.3005)."}, "notes": ["The bands, and so the gap, were made self-consistent with spin–orbit coupling, with no atom moved.", "The crystal has an inversion, which with time reversal keeps every level twofold, so no band's spins are split.", "Coordinates of k are in the reciprocal axes of the conventional cell."], "caution": "The crystal's structure or ground state is in some doubt; see the notes after the results.", "structure": {"cell": {"a": 4.083, "c": 25.264}, "sites": [["Ga", "6c", 0, 0, 0.0478], ["Te", "6c", 0, 0, 0.2361]], "relaxed_in": "r²SCAN+rVV10", "starting_structure": "a guess, made by putting other elements into another crystal's structure, and relaxing or resizing it with learned potentials"}, "values": {"r²SCAN_gap_without_the_coupling_eV": 0.44, "r²SCAN_gap_with_the_coupling_eV": 0.35, "valence_top_at": "zone-boundary point k = (0, 0, 1.5)", "conduction_bottom_at": "zone-boundary point k = (0.5, 0, 0.5)", "valence_spin_splitting_meV": 0, "valence_spin_splitting_coefficient_α_eV_Å": 0, "conduction_spin_splitting_meV": 0, "conduction_spin_splitting_coefficient_α_eV_Å": 0}, "measured": ["Measured on GaTe (C2/m): band gap 1.66 eV (298 K).", "Measured on GaTe (layered, C2/m): band gap 1.8 eV (0 K)."], "ground_state": {"method": "r²SCAN+rVV10", "program": "dft", "energy_above_hull_meV_per_atom": 6, "magnetic_order": "none"}, "notes_on_the_results": {"notes": ["Without the coupling, neither edge is a threefold level that lies clear of the other bands, so no split-off energy is given.", "The remaining notes are on the crystal's structure and ground state.", "The crystal lies 6 meV per atom above another structure of this formula, a measured one (COD 2107252) in space group C2/m.", "In r²SCAN+rVV10, a gap as narrow as this crystal's is often half the real one, or less."]}, "run_times": {"this_property": ["r²SCAN single point, 2 runs (4 atoms): 5 s (100 k-points) and 6 s (392 k-points) on 4 vCPUs (AMD EPYC).", "r²SCAN single point with band energies, 2 runs (4 atoms, 242 k-points): 6 s (bands at 34 k-points) and 23 s (bands at 150 k-points) on 4 vCPUs (AMD EPYC).", "r²SCAN+SOC single point with band energies (4 atoms, 196 k-points, with a search for the band edges over many further k-points): 8 s on 16 vCPUs (AMD EPYC).", "Together these used 4.8 vCPU-minutes."]}}